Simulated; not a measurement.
{"formula": "GaSnI2Cl", "space_group": "Cmcm", "property": "Mössbauer parameters", "of": {"nucleus": "119Sn"}, "method": {"name": "r²SCAN+rVV10", "program": "dft", "known_error": "In our tests its isomer shifts missed 27 measured ones by 0.12 mm/s on average, and its splittings were typically a quarter off, and too large for tin(II)."}, "notes": ["The parameters are for atoms at rest. Velocities are for the γ ray of 23.87 keV. The splitting has the sign of eQVzz, for the excited level's tabulated quadrupole moment Q of −132 mb (Stone, IAEA, INDC(NDS)-0833, 2021).", "The isomer shift is against CaSnO₃ or SnO₂, from the density at the nucleus by a straight line that is fitted to the measured shifts of 27 sites. How well it ranks similar crystals hasn't been tested.", "Spin–orbit coupling is left out, which can move the gradients at and beside Sn and I. In our tests it moved some heavy elements' by next to nothing, and Bi's in Bi₂Se₃ by over half.", "The remaining notes are on the crystal's structure and ground state.", "The gap of a halide in r²SCAN+rVV10 is typically 25 to 35% too narrow, by our tests.", "With spin–orbit coupling a gap in r²SCAN+rVV10 is usually too narrow, so it needn't be nearer the real one than the gap without."], "structure": {"cell": {"a": 4.466, "b": 14.562, "c": 10.443}, "sites": [["Ga", "4c", 0, 0.2838, 0.25], ["Sn", "4a", 0, 0, 0], ["I", "8f", 0, 0.3539, 0.5608], ["Cl", "4c", 0, 0.9189, 0.25]], "relaxed_in": "r²SCAN+rVV10", "starting_structure": "a calculated one from the Alexandria database"}, "values": {"sites": {"Sn": {"isomer_shift_mm_per_s": 4.13, "quadrupole_splitting_mm_per_s": -0.8, "Vzz_1e21_V_per_m2": 9.69, "asymmetry": 0.07, "Vzz_axis": "towards a neighbouring Cl"}}}, "ground_state": {"method": "r²SCAN+rVV10", "program": "dft", "energy_above_hull_meV_per_atom": 95, "magnetic_order": "none"}, "notes_on_the_results": {"notes": ["By Löwdin's projections, Sn's valence shell holds 1.96 s and 1.55 p electrons, of which the p orbital along the axis of Vzz holds 0.43 electrons, and the two across it 0.56 each on average. These counts move charge from anions to cations, so they compare only between sites with like neighbours, and to about 0.03 electron. In our tests an imbalance of under 0.2 electron followed the gradient poorly. In a few test crystals an s electron was worth about +3.6 mm/s of shift, and a p electron −0.4."]}, "run_times": {"this_property": ["r²SCAN+rVV10 single point with electric field gradients (10 atoms, 120 k-points): 38 s on 4 vCPUs (Intel Xeon).", "r²SCAN+rVV10 single point (10 atoms, 120 k-points): 49 s on 4 vCPUs (Intel Xeon).", "Together these used 5.8 vCPU-minutes."]}}